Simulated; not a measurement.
{"formula": "Cu3Nb2O8", "space_group": "P-1", "property": "electric field gradients and quadrupole couplings", "method": {"name": "r²SCAN+U (U = 3 eV on Cu)", "program": "dft", "known_error": "In our tests on 74 crystals, none a known magnet or with a U, 83 quadrupole couplings lay typically 10% from the measured ones, but small ones can be far off, and in four salts with nearly degenerate d orbitals Fe's Mössbauer splittings were mostly 1.6 to 3 times too large."}, "notes": ["The gradients are for atoms at rest. Vzz is the tensor's principal value of largest size. A coupling is the size of eQVzz/h, for the isotope's tabulated quadrupole moment Q (Stone, IAEA, INDC(NDS)-0833, 2021). A site's number counts its element's sites in the structure's order.", "The gradients are those of the magnetic state, whose order, uneven filling of the orbitals or slight distortion can give a site a gradient or an asymmetry that the structure's symmetry forbids. Where it makes a site's atoms differ, the largest is given. An NQR line leaves out the hyperfine field of that order, which would split it.", "The remaining notes are on the crystal's structure and ground state.", "A crystal with this formula and space group has been made, but this one began from another, predicted structure, and needn't have the same arrangement of atoms.", "In our tests on ten oxides and oxychlorides of divalent Cu, the gap in r²SCAN with a U missed measured ones by 0.4 eV on average, and was from 1.0 too narrow to 0.4 too wide.", "r²SCAN+U can choose the wrong magnetic order, or give one to a crystal that really has none."], "caution": "Some of these results are doubtful; see the notes after them.", "values": {"sites": {"Cu1": {"Vzz_1e21_V_per_m2": -18.9, "asymmetry": 0.37, "Vzz_axis": "at 86° to its shortest bond (to O)", "isotope": "63Cu", "quadrupole_coupling_size_MHz": 101, "highest_NQR_line_MHz": 51.4}, "Cu2": {"Vzz_1e21_V_per_m2": 20.5, "asymmetry": 0.57, "Vzz_axis": "towards a neighbouring O", "isotope": "63Cu", "quadrupole_coupling_size_MHz": 109, "highest_NQR_line_MHz": 57.4}, "Nb": {"Vzz_1e21_V_per_m2": 5.98, "asymmetry": 0.88, "isotope": "93Nb", "quadrupole_coupling_size_MHz": 46.3, "highest_NQR_line_MHz": 7.21}, "O1": {"Vzz_1e21_V_per_m2": 2.71, "asymmetry": 0.41, "isotope": "17O", "quadrupole_coupling_size_MHz": 1.68, "highest_NQR_line_MHz": 0.489}, "O2": {"Vzz_1e21_V_per_m2": -3.24, "asymmetry": 0.37, "isotope": "17O", "quadrupole_coupling_size_MHz": 2.01, "highest_NQR_line_MHz": 0.587}, "O3": {"Vzz_1e21_V_per_m2": -4.27, "asymmetry": 0.39, "isotope": "17O", "quadrupole_coupling_size_MHz": 2.65, "highest_NQR_line_MHz": 0.771}, "O4": {"Vzz_1e21_V_per_m2": 4.31, "asymmetry": 0.38, "isotope": "17O", "quadrupole_coupling_size_MHz": 2.67, "highest_NQR_line_MHz": 0.779}}}, "structure": {"cell": {"a": 5.047, "b": 5.664, "c": 6.993, "alpha": 61.17, "beta": 83.27, "gamma": 68.1}, "sites": [["Cu", "1a", 0, 0, 0], ["Cu", "2i", 0.4929, -0.012, 0.2912], ["Nb", "2i", 0.2565, 0.5331, 0.8153], ["O", "2i", 0.3872, 0.7833, 0.5782], ["O", "2i", 0.1014, 0.2177, 0.1348], ["O", "2i", 0.3875, 0.7561, -0.0083], ["O", "2i", 0.1725, 0.3363, 0.7067]], "relaxed_in": "r²SCAN+U (U = 3 eV on Cu)", "starting_structure": "a calculated one from the Open Quantum Materials Database"}, "ground_state": {"method": "r²SCAN+U", "program": "dft", "energy_above_hull_meV_per_atom": 71, "magnetic_order": "antiferromagnetic"}, "notes_on_the_results": {"notes": ["By Löwdin's projections, Cu1's d orbitals hold 9.25 electrons, and dxy + dx²−y² − (dxz + dyz)/2 − dz² is −0.66, with z along the axis of Vzz; Cu2's d orbitals hold 9.24 electrons, and dxy + dx²−y² − (dxz + dyz)/2 − dz² is +0.62, with z along the axis of Vzz. These counts move charge from anions to cations, so they compare only between sites with like neighbours, and to about 0.03 electron. A positive imbalance makes Vzz more positive, but uneven p orbitals, which aren't counted, often outweigh it.", "Where the asymmetry is near 1, Vzz's sign and axis say little.", "The remaining notes are on the crystal's structure and ground state.", "The crystal's relaxation moved far from the starting structure.", "Another structure of this formula, one from the Materials Project in space group P-1 too but with its atoms arranged differently, lies 57 meV per atom below the crystal.", "The electrons with a U may settle in several states, and this is the lowest that a search found in this cell."]}, "run_times": {"this_property": ["r²SCAN+U single point with electric field gradients (26 atoms, 128 k-points, spin-polarised): 61 s on 16 vCPUs (AMD EPYC).", "r²SCAN+U single point (26 atoms, 128 k-points, spin-polarised): 84 s on 16 vCPUs (AMD EPYC).", "Together these used 39 vCPU-minutes."]}}